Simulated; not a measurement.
{"formula": "C10H18Al2N2O12", "space_group": "C2", "property": "Bader charges", "method": {"name": "r²SCAN+rVV10, with Bader's analysis of the density", "program": "our DFT code", "known_error": "In our tests on over 100 crystals, our DFT code's and VASP's mean charges of an element differed by 0.01 e in the median, and by about 0.3 e at most, in perchlorates, where our DFT code's match a calculation with all the electrons."}, "notes": ["Sites are numbered by element in the order of the structure's list, and are given only where an element's atoms differ by 0.05 e or more.", "A Bader charge is not an oxidation state: in a salt it's usually smaller, and in an alloy it also counts how the atoms share the space.", "Our own script averages the atoms' charges, and gives any maximum of the density on a bond between two like atoms of a non-metal or metalloid to those atoms.", "The remaining notes are on the crystal's structure and ground state.", "In a crystal of molecules, the gap in r²SCAN+rVV10 was typically 35 to 45% narrower than by G₀W₀ in our tests."], "values": {"mean_charges_e": {"N": -1.16, "H": 0.28, "Al": 2.59, "C": 0.85, "O": -1.36}, "charges_of_unlike_sites_e": {"H1": 0.1, "H2": 0.67, "H3": 0.65, "H4": 0.07, "H5": 0.06, "H6": 0.1, "H7": 0.1, "H8": 0.65, "H9": 0.1, "C1": 0.29, "C2": 0.26, "C3": 1.74, "C4": 1.72, "C5": 0.23, "O1": -1.27, "O2": -1.51, "O3": -1.37, "O4": -1.36, "O5": -1.29, "O6": -1.37}, "mean_basin_volumes_Å3": {"N": 9.1, "H": 4.2, "Al": 3.2, "C": 6.6, "O": 16.1}}, "structure": {"cell": {"a": 10.904, "b": 9.443, "c": 7.569, "beta": 112.39}, "sites": [["N", "4c", 0.1511, 0.0003, 0.2013], ["H", "4c", 0.0214, 0.0655, 0.335], ["H", "4c", 0.0581, 0.5165, 0.2024], ["H", "4c", 0.1083, 0.8214, 0.8227], ["H", "4c", 0.1102, 0.0724, 0.9232], ["H", "4c", 0.1066, 0.2044, 0.0832], ["H", "4c", 0.1537, 0.5712, 0.6213], ["H", "4c", 0.1842, 0.1279, 0.4498], ["H", "4c", 0.2092, 0.532, 0.2256], ["H", "4c", 0.1919, 0.5902, 0.8658], ["Al", "4c", 0.118, 0.7788, 0.1665], ["C", "4c", 0.0754, 0.0959, 0.0369], ["C", "4c", 0.1257, 0.0371, 0.3746], ["C", "4c", 0.1333, 0.3825, 0.7619], ["C", "4c", 0.149, 0.9092, 0.5044], ["C", "4c", 0.2046, 0.5199, 0.7596], ["O", "4c", 0.0153, 0.3858, 0.7423], ["O", "4c", 0.0631, 0.7886, 0.9038], ["O", "4c", 0.1221, 0.5801, 0.1748], ["O", "4c", 0.1465, 0.7889, 0.4287], ["O", "4c", 0.1649, 0.9259, 0.6756], ["O", "4c", 0.2012, 0.2688, 0.7848]], "relaxed_in": "r²SCAN+rVV10", "starting_structure": "a measured one from the Crystallography Open Database"}, "ground_state": {"method": "r²SCAN+rVV10", "program": "our DFT code", "energy_above_hull_meV_per_atom": 137, "magnetic_order": "none"}, "run_times": {"this_property": ["Our DFT code, r²SCAN+rVV10 single point with Bader charges (44 atoms, 5×5×5 k-mesh): 35 s on 16 vCPUs (AMD EPYC)."]}}